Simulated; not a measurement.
{"formula": "BiAlO3", "space_group": "R3c", "property": "orbital make-up of the electronic states", "method": {"name": "r²SCAN, with Löwdin's projections of the states", "program": "our DFT code", "known_error": "In our tests on 61 crystals, our DFT code and VASP agreed within 0.05 eV on a centre and 1 point on a share nine times in ten, but another choice of orbitals often changes a share by 10 to 60% of itself, and typically moves a centre by 0.1 eV, or by 0.3 for an early metal's d and 0.7 for a metal's p."}, "notes": ["Our DFT code projects the states on free atoms' orbitals, made orthogonal by Löwdin's method, and our own script averages over energy, so counts and shares are approximate.", "A shell's centre is the mean energy of the middle 80% of its filled states, over all its element's atoms, and its marks are the means around their 10% and 90% points. Its count includes its share of the bonds, so a formally empty shell has one too.", "What a shell has below the lowest energy that is counted, as in the 2s bands of N, O and F, is left out, so its count can be short.", "Energies are from the valence-band top, and states are counted down to −12 eV, or −17 for Bi 6s. A shell may have gaps between its marks, so its centre is a mean and needn't be a level. Weight in a distant band can pull a mark far out, and the centre too.", "The shares of the highest filled and the lowest empty state are means over any states that are degenerate with them. Those within 0.3 eV can differ, since a flatter band nearby can outweigh that state.", "The rest of the states lies in shells that aren't named, such as most elements' outer s, or in no orbital, as between the atoms.", "These states are calculated without spin–orbit coupling, which would split Bi 6p.", "The remaining notes are on the crystal's structure and ground state.", "The measured crystal that matches it was made under high pressure, and may be only metastable at normal pressure.", "A real form can lie above another if it is made at high pressure or temperature. DFT can also misrank two forms, as r²SCAN puts rutile above anatase, and hcp Co above bcc.", "With spin–orbit coupling a gap in r²SCAN is usually too narrow, so it needn't be nearer the real one than the gap without."], "caution": "The crystal's structure or ground state is in some doubt; see the notes after the results.", "values": {"filled_shells": {"Bi 6s": {"electrons_per_atom": 1.8, "centre_eV": -8.04, "lower_mark_eV": -9.6, "upper_mark_eV": -0.8}, "Bi 6p": {"electrons_per_atom": 1.3, "centre_eV": -3.52, "lower_mark_eV": -5.2, "upper_mark_eV": -1.3}, "Al 3p": {"electrons_per_atom": 0.7, "centre_eV": -4.45, "lower_mark_eV": -7.7, "upper_mark_eV": -2.2}, "O 2p": {"electrons_per_atom": 5.1, "centre_eV": -2.59, "lower_mark_eV": -5.6, "upper_mark_eV": -0.6}}, "shares_within_0.3_eV_of_the_valence_band_top_percent": {"O 2p": 85, "Bi 6s": 10, "Bi 6p": 3, "Al 3p": 1, "the rest": 2}, "shares_within_0.3_eV_of_the_conduction_band_bottom_percent": {"Bi 6p": 71, "O 2p": 13, "Al 3p": 1, "Bi 6s": 1, "the rest": 14}, "shares_of_the_highest_filled_state_percent": {"O 2p": 87, "Bi 6s": 9, "Bi 6p": 2, "the rest": 1}, "shares_of_the_lowest_empty_state_percent": {"Bi 6p": 72, "O 2p": 12, "Al 3p": 1, "the rest": 15}}, "structure": {"cell": {"a": 5.373, "c": 13.357}, "sites": [["Bi", "6a", 0, 0, 0], ["Al", "6a", 0, 0, 0.2241], ["O", "18b", 0.1353, 0.3445, 0.295]], "relaxed_in": "r²SCAN", "starting_structure": "a measured one from the Crystallography Open Database"}, "ground_state": {"method": "r²SCAN", "program": "our DFT code", "energy_above_hull_meV_per_atom": 53, "magnetic_order": "none"}, "notes_on_the_results": {"notes": ["The remaining notes are on the crystal's structure and ground state.", "Another structure of this formula, one built by analogy with a form of BiGaO₃, in space group Pcca, lies 7 meV per atom below the crystal.", "Without spin–orbit coupling, a wide gap in r²SCAN of an oxide of Bi is typically within about 10% of the measured edge of absorption."]}, "run_times": {"this_property": ["Our DFT code, r²SCAN single point with density of states (10 atoms, 6×6×6 k-mesh, 13×13×13 k-mesh for the density of states): 13 s on 16 vCPUs (AMD EPYC)."]}}